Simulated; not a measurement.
{"formula": "C18H12N6O4Zn", "space_group": "C2", "property": "orbital make-up of the electronic states", "method": {"name": "r²SCAN+rVV10, with Löwdin's projections of the states", "program": "our DFT code", "known_error": "In our tests on 61 crystals, our DFT code and VASP agreed within 0.05 eV on a centre and 1 point on a share nine times in ten, but another choice of orbitals often changes a share by 10 to 60% of itself, and typically moves a centre by 0.1 eV, or by 0.3 for an early metal's d and 0.7 for a metal's p."}, "notes": ["Our DFT code projects the states on free atoms' orbitals, made orthogonal by Löwdin's method, and our own script averages over energy, so counts and shares are approximate.", "A shell's centre is the mean energy of the middle 80% of its filled states, over all its element's atoms, and its marks are the means around their 10% and 90% points. Its count includes its share of the bonds, so a formally empty shell has one too.", "In our tests against measurement (in arXiv:1505.05245 and arXiv:2007.11150), r²SCAN put the d states of Zn and Cd 1.6 to 3.2 eV too high.", "Energies are from the valence-band top, and states are counted down to −12 eV, or −17 for Zn 3d. A shell may have gaps between its marks, so its centre is a mean and needn't be a level. Weight in a distant band can pull a mark far out, and the centre too.", "The shares of the highest filled and the lowest empty state are means over any states that are degenerate with them. Those within 0.3 eV can differ, since a flatter band nearby can outweigh that state.", "The rest of the states lies in shells that aren't named, such as most elements' outer s, or in no orbital, as between the atoms. Most metals' empty p shells aren't projected on, so their neighbours' counts and shares take in part of that weight.", "The remaining notes are on the crystal's structure and ground state.", "The gap in r²SCAN+rVV10 is typically 20 to 30% too narrow, by our tests."], "caution": "Some of these results are doubtful; see the notes after them.", "structure": {"cell": {"a": 13.06, "b": 7.882, "c": 8.172, "beta": 94.35}, "sites": [["Zn", "2a", 0, -0.001, 0], ["C", "4c", 0.0907, 0.2446, 0.2424], ["C", "4c", 0.0887, 0.8967, 0.7168], ["C", "4c", 0.1166, 0.5906, 0.6458], ["C", "4c", 0.1183, 0.7614, 0.6012], ["C", "4c", 0.1314, 0.4655, 0.5309], ["C", "4c", 0.1404, 0.8066, 0.4428], ["C", "4c", 0.1469, 0.5144, 0.3709], ["C", "4c", 0.1545, 0.6835, 0.326], ["C", "4c", 0.1964, 0.3883, 0.1051], ["O", "4c", 0.0603, 0.8422, 0.8549], ["O", "4c", 0.0907, 0.0477, 0.6753], ["N", "4c", 0.1036, 0.1636, 0.1051], ["N", "4c", 0.148, 0.3874, 0.2479], ["N", "4c", 0.1714, 0.2539, 0.0174], ["H", "4c", 0.0385, 0.2057, 0.3318], ["H", "4c", 0.1013, 0.5569, 0.7701], ["H", "4c", 0.13, 0.3324, 0.5646], ["H", "4c", 0.1422, 0.9398, 0.4114], ["H", "4c", 0.1674, 0.7179, 0.2008], ["H", "4c", 0.2483, 0.4878, 0.0736]], "relaxed_in": "r²SCAN+rVV10", "starting_structure": "a measured one from the Crystallography Open Database"}, "values": {"filled_shells": {"Zn 3d": {"electrons_per_atom": 9.9, "centre_eV": -4.49, "lower_mark_eV": -5.8, "upper_mark_eV": -2.5}, "C 2p": {"electrons_per_atom": 2.7, "centre_eV": -4.85, "lower_mark_eV": -9.8, "upper_mark_eV": -0.8}, "O 2p": {"electrons_per_atom": 4.8, "centre_eV": -2.59, "lower_mark_eV": -6.7, "upper_mark_eV": -0.1}, "N 2p": {"electrons_per_atom": 3.4, "centre_eV": -5.06, "lower_mark_eV": -10.9, "upper_mark_eV": -1.4}, "H 1s": {"electrons_per_atom": 0.7, "centre_eV": -6.12, "lower_mark_eV": -10.0, "upper_mark_eV": -3.0}}, "shares_within_0.3_eV_of_the_valence_band_top_percent": {"O 2p": 67, "C 2p": 27, "N 2p": 3, "the rest": 2}, "shares_within_0.3_eV_of_the_conduction_band_bottom_percent": {"C 2p": 78, "O 2p": 10, "N 2p": 7, "H 1s": 1, "the rest": 4}, "shares_of_the_highest_filled_state_percent": {"C 2p": 66, "O 2p": 30, "N 2p": 3, "the rest": 1}, "shares_of_the_lowest_empty_state_percent": {"C 2p": 78, "O 2p": 10, "N 2p": 6, "H 1s": 1, "the rest": 4}}, "ground_state": {"method": "r²SCAN+rVV10", "program": "our DFT code", "energy_above_hull_meV_per_atom": 240, "magnetic_order": "none"}, "notes_on_the_results": {"notes": ["What a shell has below the lowest energy that is counted, as in the 2s bands of N, O and F, is left out, so its count can be short. That limit may run through a band here, so the marks and centres of N 2p may depend on it.", "The remaining notes are on the crystal's structure and ground state.", "Its volume ends 5% smaller than in the measured structure from which it began. The calculation leaves out thermal and zero-point expansion."]}, "run_times": {"this_property": ["Our DFT code, r²SCAN+rVV10 single point with density of states (41 atoms, 48 k-points, 567-point k-mesh for the density of states): 2.0 min on 16 vCPUs (AMD EPYC)."]}}